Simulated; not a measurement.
{"formula": "YAcWO6", "space_group": "P312", "property": "relaxed structure and formation energy", "method": {"name": "r²SCAN", "program": "dft", "known_error": "On oxides and halides in our tests, it missed measured formation enthalpies by 0.07 eV per atom and volumes by 1% on average."}, "notes": ["A learned potential took the relaxation's first steps, and DFT finished it. No distortion of lower symmetry was looked for, except any that an order of spins or orbitals brings, so the crystal may be unstable against one.", "The values with spin–orbit coupling rest on a further run, with no atom moved. All the others leave it out.", "The hull is built from a list of measured and predicted phases of these elements, in the same method. Most of those were relaxed by a learned potential and then loosely by DFT, which in a few left the potential's cell as it was.", "In our tests the cohesive energies of 22 transition metals missed by 0.4 eV per atom on average, and a compound carries its elements' errors in proportion.", "Our list of phases has no other structure of this formula, so none was compared.", "Actinium has no stable isotope, so this crystal is radioactive.", "In a wide-gap oxide of Ti, V, Nb, Ta, Mo or W, the gap in r²SCAN is typically 0 to 15% below the measured edge of absorption, by our tests."], "values": {"formation_energy_eV_per_atom": -3.218, "energy_above_hull_meV_per_atom": 79, "cohesive_energy_eV_per_atom": 6.85, "band_gap_eV": 3.65, "gap_is_direct": true, "least_direct_gap_eV": 3.65, "density_g_per_cm3": 7.11, "volume_Å3_per_atom": 15.47, "magnetic_order": "none", "formation_energy_with_spin_orbit_eV_per_atom": -3.21, "band_gap_with_spin_orbit_eV": 3.57, "least_direct_gap_with_spin_orbit_eV": 3.57, "dimensions_of_bonding": 3, "is_polar": false, "nearest_neighbours_Å": {"W–O": 1.93, "Y–O": 2.23, "Ac–O": 2.55}, "neighbours": {"Y": "6 O at 2.23 Å [YO₆ octahedron, angles 72 to 98°]", "Ac": "6 O at 2.55 Å [AcO₆ octahedron, angles 86 to 98°]", "W": "6 O at 1.93 Å [WO₆ octahedron]", "O": "1 W at 1.93 Å, 1 Y at 2.23 Å and 1 Ac at 2.55 Å"}, "shortest_distances_of_other_pairs_Å": {"Y–W": 3.21}, "lowest_mixture_of_other_formulas": [{"formula": "Ac2W2O9", "space_group": "P-1", "share_of_atoms": 0.481, "formation_energy_eV_per_atom": -3.066, "structure_is_by_analogy": true}, {"formula": "Y6WO12", "space_group": "R-3", "share_of_atoms": 0.352, "formation_energy_eV_per_atom": -3.627, "structure_is_from": "the Materials Project"}, {"formula": "Ac2WO6", "space_group": "P2_12_12_1", "share_of_atoms": 0.167, "formation_energy_eV_per_atom": -3.266, "structure_is_by_analogy": true}], "energy_above_that_mixture_meV_per_atom": 79}, "structure": {"cell": {"a": 5.561, "c": 5.198}, "sites": [["Y", "1a", 0, 0, 0], ["Ac", "1d", "1/3", "2/3", 0.5], ["W", "1e", "2/3", "1/3", 0], ["O", "6l", 0.3744, 0.0545, 0.7898]], "relaxed_in": "r²SCAN", "before_relaxation": {"source": "a calculated one from the Alexandria database", "space_group": "P312", "cell": {"a": 5.623, "c": 5.236}, "sites": [["Y", "1a", 0, 0, 0], ["Ac", "1d", "1/3", "2/3", 0.5], ["W", "1e", "2/3", "1/3", 0], ["O", "6l", 0.3727, 0.0507, 0.7884]]}}, "notes_on_the_results": {"notes": ["Through its 6 O, Y shares edges with 3 W, and corners with 6 Ac. Through its 6 O, Ac shares corners with 6 Y and 6 W. Through its 6 O, W shares edges with 3 Y, and corners with 6 Ac.", "The formation energy is relative to hcp Y (ferromagnetic in r²SCAN, unlike the real metal; the moments lower that metal by about 40 meV per Y atom), fcc Ac, bcc W and O₂ molecules.", "No moments survive from a start with parallel spins.", "The band gap is direct, at Γ."]}, "run_times": {"relaxation_and_ground_state": ["The learned potential PET-MAD, first guess at the structure, which DFT may not use (9 atoms): 9 s on 4 vCPUs (AMD EPYC).", "r²SCAN single point, 3 runs (9 atoms): from 9 s (4×4×4 k-mesh) to 34 s (80 k-points, spin-polarised) on 4 vCPUs (Intel Xeon), summing to 58 s.", "r²SCAN relaxation (9 atoms, 80 k-points, 6 steps): 41 s on 4 vCPUs (Intel Xeon).", "r²SCAN single point with band energies, 2 runs (9 atoms, 80 k-points): 11 s (bands at 3 k-points) and 28 s (bands at 65 k-points) on 4 vCPUs (Intel Xeon).", "r²SCAN+SOC single point with band energies (9 atoms, 4×4×4 k-mesh, bands at 8 k-points): 56 s on 4 vCPUs (Intel Xeon).", "Together these used 14 vCPU-minutes."]}}